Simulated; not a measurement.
{"formula": "TlSbP2S6", "space_group": "P2_1", "property": "point defect", "of": {"defect": "As on S's site", "site": ["S", "2a", 0.1683, 0.4069, 0.5206]}, "method": {"name": "r²SCAN+rVV10 supercell at one k-point, searched from several starting structures in PBEsol, corrected for its size, and set against HSE06's band edges", "program": "VASP 6.6.1, with our DFT code for the band edges and the permittivity, and pydefect 0.10.1 for the correction", "known_error": "Twenty-four acceptors' levels were 0.26 eV from measured ones on average, and mostly too deep; formation energies were 0.5 eV off for Schottky and Frenkel pairs, nearly all in halides, and a like calculation of neutral oxygen vacancies was 0.8 eV off."}, "notes": ["The remaining notes are on the crystal's structure and ground state.", "The gap in r²SCAN+rVV10 is typically 20 to 30% too narrow, by our tests."], "caution": "Some of these results are doubtful; see the notes after them.", "structure": {"cell": {"a": 6.592, "b": 7.667, "c": 9.597, "beta": 91.13}, "sites": [["Tl", "2a", 0.1898, 0, 0.006], ["Sb", "2a", 0.3159, 0.7119, 0.4834], ["P", "2a", 0.1939, 0.2917, 0.3259], ["P", "2a", 0.3002, 0.5106, 0.1916], ["S", "2a", 0.0707, 0.7062, 0.7529], ["S", "2a", 0.0897, 0.6964, 0.2291], ["S", "2a", 0.1683, 0.4069, 0.5206], ["S", "2a", 0.3309, 0.4247, 0.0003], ["S", "2a", 0.4123, 0.1014, 0.3245], ["S", "2a", 0.441, 0.0863, 0.6991]], "relaxed_in": "r²SCAN+rVV10", "starting_structure": "a calculated one from the Materials Project"}, "values": {"host_band_gap_eV": 2.63, "stable_charges": null, "transition_levels": [{"charges": "0/-1", "above_valence_band_eV": null, "below_conduction_band_eV": null}, {"charges": "-1/-2", "above_valence_band_eV": 2.26, "below_conduction_band_eV": 0.37}, {"charges": "-2/-3", "above_valence_band_eV": 2.28, "below_conduction_band_eV": 0.35}], "formation_energy_with_fermi_level_at_valence_band_top_eV": {"0": null, "-1": 1.65, "-2": 3.91, "-3": 6.19}, "formation_energy_with_fermi_level_in_mid_gap_eV": 0.33, "growth_for_these_energies": {"favours_the_defect": "most", "chemical_potentials_from_elements_at_0_K_eV": {"As": 0.0, "S": -0.52}, "in_equilibrium_with": ["elemental As", "elemental P", "solid Sb₂AsS₂ from the Materials Project", "solid Tl₄P₂S₆ from the Materials Project"]}, "unpaired_electrons": {"-1": 0, "-2": 1, "-3": 0}, "capture_of_a_carrier": {"charge_before": -2, "captures": "hole", "zero_phonon_line_eV": 2.26, "relaxation_energy_eV": 0.62, "mean_phonon_energy_meV": 16, "huang_rhys_factor": 39.0, "classical_barrier_to_nonradiative_capture_eV": 1.09, "emission_peak_if_radiative_eV": 1.64, "emission_width_at_300_K_eV": 0.43}}, "ground_state": {"method": "r²SCAN+rVV10", "program": "our DFT code", "energy_above_hull_meV_per_atom": 0, "magnetic_order": "none"}, "notes_on_the_results": {"notes": ["Charges from +1 to −3 were calculated, in a supercell of 60 atoms whose images lie 10.1 Å apart. There, at one mean-value k-point, away from Γ, VASP relaxed 18 defect structures with PBEsol, and then, with r²SCAN+rVV10, the best at each charge that the defect held. A relaxation stops, often at its first step in the second functional, once it is predicted to gain under 4 meV more in the first or 8 meV in the second, and that gain is counted. One that runs out of steps may have up to 50 meV left. The size correction (after Kumagai and Oba) uses a static permittivity of 13 to 24 by axis. Of three sites it is on the one that is lowest at a charge of −1, by 0.59 and 1.07 eV in PBEsol. Its other charges were started only there, and on another site its levels may differ. Of the six sites that S has, only three were calculated.", "Aligned by the mean electrostatic potential, HSE06's valence-band top lies 0.26 eV below r²SCAN+rVV10's, and its conduction-band bottom 0.22 eV above r²SCAN+rVV10's, whose gap is 2.15 eV with the supercell's settings. These values leave out spin–orbit coupling, which narrows the ground state's gap by 0.06 eV. Unless it is said below, a deep level stays put while those edges move, so its depth changes by that edge's shift.", "The level (0/−1) isn't settled: at a charge of 0, its hole might trap itself in so polar a crystal, and no distortion that would trap it was calculated. Whatever that state's energy, the charges +1 and −1 cross 0.59 eV above the valence-band top and 2.04 eV below the conduction-band bottom, so the acceptor level is at least that deep.", "At a charge of −1, it has 1 P at 2.28 Å and 1 Sb at 2.68 Å, where S had 1 P at 2.08 Å and 1 Sb at 2.56 Å, and lies 0.3 Å off the site. At a charge of −2, with one unpaired electron and 63% of the atoms' spin on two Sb, it has 1 P at 2.30 Å and 1 Sb at 2.72 Å, where S had 1 P at 2.08 Å and 1 Sb at 2.56 Å, and lies 0.3 Å off the site. At a charge of +1, it has 1 P at 2.38 Å, 1 S at 2.49 Å and 1 Sb at 2.73 Å, where S had 1 P at 2.08 Å and 1 Sb at 2.56 Å, and lies 0.4 Å off the site. At a charge of −3, it has 1 P at 2.31 Å and 1 Sb at 2.71 Å, where S had 1 P at 2.08 Å and 1 Sb at 2.56 Å, and lies 0.3 Å off the site, and one Sb atom has moved 0.9 Å towards the defect's site.", "At a charge of −2 the defect can capture a hole from the valence-band top, which frees 2.26 eV. The atoms then move, by 7.8 amu^½ Å in mass-weighted distance, and give 0.62 eV to phonons, so the emission peaks at 1.64 eV. Of that relaxation, 0.10 eV is the correction for the cell's size, mostly for the ions' polarisation beyond it. The motion and its forces are only those within the cell. By the forces that set off that motion, the phonons' mean energy is 16 meV, and so the Huang–Rhys factor is 39. That makes the band 0.23 eV wide at half its height in the cold, and 0.43 eV at 300 K. The two states' parabolas cross 1.1 eV up, which is the classical barrier to capture without light. Any error in HSE06's gap passes into these energies. Stiff modes rule the phonons' mean energy, so the Huang–Rhys factor is a lower bound. In our tests in GaN, this method's emission peaks were 0.15 to 0.9 eV too low.", "These further numbers aren't settled. A state at a charge of 0 isn't counted, since a carrier might trap itself more deeply. If it is counted, then by r²SCAN+rVV10's own states, at +1, 0, −1, −2 and −3, (+1/0) lies 0.48 eV above the valence-band top, and (0/−1) lies 0.69 eV above the valence-band top.", "Whether a charge more positive than 0 is stable isn't known, since that turns on an energy that this method can't give.", "These numbers aren't settled, and are only for information. The charges that came out stable are +1, −1, −2 and −3. With the Fermi level at the valence-band top, the formation energy came out at 0.47 eV at a charge of +1 and 1.58 eV or less at 0. A bound isn't a run's energy, but that of the next charge with a weakly bound carrier added. Counted from the valence-band top, the runs put the level (+1/−1) at 0.59 eV.", "With the Fermi level less than 0.98 eV below the conduction-band bottom its energy is below zero, so it would form until it had pushed the Fermi level back.", "By this method, the last electron at a charge of −2 and −3 is bound hardly more deeply, if at all, than one that traps itself in the perfect crystal, which gains 0.40 eV with its self-interaction avoided. So it may belong or pass to the host, and those charges may not be stable. The charge −2 is stable by only 0.01 eV, which is within this method's error, so it may not be stable at all. Only the nearest neighbours are listed, so longer bonds may be left out. In such a compound of Tl, HSE06's gap may be too wide as well as too narrow, and the levels' depths err with it. The edges' error also passes into the formation energies of charged states, and of those with a shallow or localised carrier."]}, "run_times": {"this_property": ["Our DFT code, r²SCAN single point (20 atoms, 24 k-points): 18 s on 4 vCPUs (AMD EPYC).", "Our DFT code, r²SCAN single point (20 atoms, 80 k-points): 13 s on 16 vCPUs (AMD EPYC).", "Our DFT code, r²SCAN single point with band energies, 3 runs (20 atoms, 24 k-points): from 12 s (bands at 20 k-points) to 23 s (bands at 74 k-points) on 16 vCPUs (AMD EPYC), summing to 51 s.", "Our DFT code, HSE06 single point with band energies (20 atoms, 24 k-points, bands at 3 k-points): 1.8 min on 32 vCPUs (Intel Xeon).", "Our DFT code, r²SCAN single point with band energies (20 atoms, 36 k-points, bands at 4 k-points): 36 s on 4 vCPUs (Intel Xeon).", "Our DFT code, r²SCAN DFPT Γ-point phonons, permittivity and Born charges with their ground state (20 atoms, 36 k-points, further k-points of its own for the field's response): 67 s on 16 vCPUs (AMD EPYC).", "pydefect, finite-size charge corrections, 55 runs: 1 to 5 s each on 4 vCPUs (AMD EPYC), summing to 1.9 min.", "Its runs, timed or not, include those on the perfect crystal, and any on an element, but not those behind its hull of competing phases."]}}